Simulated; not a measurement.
{"formula": "Y2ZnIn", "space_group": "P4/mmm", "property": "optical response and colour of a metal", "method": {"name": "r²SCAN", "program": "dft", "known_error": "In our tests on 21 metals, its reflectance near 633 nm missed the measured one by 4 percentage points in the median, but by 19 to 28 in copper, TiN and AuAl₂, and in an earlier test by 38 in VN."}, "notes": ["The spectrum is that of independent particles, without local fields or spin–orbit coupling. The free electrons' damping isn't calculated, but taken as 0.1 eV. The transitions between bands are smeared by 0.1 eV, and their lifetimes, which would smooth peaks and dips, are left out.", "A reflectance is a flat surface's at normal incidence, and the colour is that of its mirror reflection in daylight. They and ε are means over polarisations. The film is free-standing and has that mean ε, and the sunlight is AM1.5G. The sphere is far smaller than the wavelength, and a value for a range is a mean over photon energy.", "The lowest plasmon is taken as the first energy at which ε₁ rises through zero with an ε₂ under 2, or under 5 if that zero is sharp. The strongest peak of energy loss can lie far higher. Over 8 eV ε₁ often grazes zero, so the plasmon can be many eV wide, and another zero could have counted. Its energy hasn't been tested against measurement."], "caution": "The crystal's structure or ground state is in some doubt; see the notes after the results.", "values": {"unscreened_plasma_energy_of_free_electrons_eV": 3.62, "least_unscreened_plasma_energy_over_polarisations_eV": 3.36, "polarisation_of_plasmon_and_onset": "across c", "lowest_plasmon_eV": 12.64, "interband_onset_eV": null, "reflectance_percent": {"450 nm": 56, "550 nm": 55, "633 nm": 56, "650 nm": 57}, "permittivity_at_633_nm": {"ε1": -0.07, "ε2": 24}, "interband_ε2": {"0.5 eV": 7.4, "0.75 eV": 4.4, "1 eV": 16, "1.25 eV": 31, "1.5 eV": 30, "2 eV": 23, "3 eV": 15, "5 eV": 4.9}, "plasmonic_quality_−ε1/ε2_at_633_nm": 0.0, "colour_CIELAB": {"L*": 79, "a*": 2, "b*": -1, "C*": 2}, "sunlight_absorbed_by_an_opaque_piece_percent": 45, "daylight_through_a_10_nm_film_percent": 21, "width_of_hyperbolic_range_eV": 0.05, "absorption_of_a_small_sphere_in_water_um2_per_um3": {"400 to 700 nm": 14, "700 to 1350 nm": 3.6}, "mean_interband_ε2_from_800_to_2500_nm": 18}, "structure": {"cell": {"a": 3.637, "c": 7.407}, "sites": [["Y", "2g", 0, 0, 0.2322], ["Zn", "1c", 0.5, 0.5, 0], ["In", "1d", 0.5, 0.5, 0.5]], "relaxed_in": "r²SCAN", "starting_structure": "a calculated one from the Open Quantum Materials Database"}, "ground_state": {"method": "r²SCAN", "program": "dft", "energy_above_hull_meV_per_atom": 25, "magnetic_order": "none"}, "notes_on_the_results": {"notes": ["The free electrons' plasma energy is 3.62 eV (3.7 across c and 3.4 along c). The plasmon is given for light polarised across c, where the crystal conducts best. That polarisation's ε₁ first rises through zero at 0.75 eV, but with an ε₂ of 6.6 that is too damped to count as a plasmon. The lowest zero that is sharp, or has little loss, is the plasmon at 12.64 eV.", "Up to 8 eV, the mean ε₂ of the transitions between bands has local peaks of 32 at 1.4 eV and 7.5 at 6.2 eV. For light polarised across c, the ε₂ of the transitions between bands is already over 1 at 0.3 eV, the lowest energy that is looked at, so no onset is given. A clear window, in which it stays under 1 just above the plasmon, is looked for only where the plasmon lies under 5 eV.", "At 633 nm, by axis, ε is −0.36 + 23i across c and 0.51 + 26i along c.", "Between 0.5 and 5 eV, a small sphere of it in water absorbs with its most prominent peak at 0.73 eV, where its cross-section for each volume is 8.0 μm² per μm³ and ε is −3.0 + 6.9i for the polarisation that absorbs most. By 5 eV that cross-section has risen further, to 97. The sphere's plasmon needs ε₁ near −3.5 and a small ε₂.", "From 0.64 eV to 0.69 eV the crystal is hyperbolic: ε₁ is negative for one polarisation and positive for another, and in both larger in size than ε₂. The loss matters least at 0.66 eV, where ε is −12 + 8.9i across c and 9.8 + 7.1i along c. Its lower end is set by the positive ε₁, and just beyond it ε is 6.2 + 7.0i along c. Its upper end is set by the negative ε₁, and just beyond it ε is −6.8 + 7.6i across c.", "The remaining notes are on the crystal's structure and ground state.", "Learned potentials relaxed some other structures of this formula and put them higher, and DFT didn't calculate them, so one may still be lower."]}, "run_times": {"this_property": ["r²SCAN single point with independent-particle optics (4 atoms, 576 k-points, 38 empty bands, k·p interpolation between the k-points): 2.8 min on 4 vCPUs (AMD EPYC)."]}}